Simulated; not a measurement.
{"formula": "MgS", "space_group": "R3m", "property": "dielectric response", "method": {"name": "r²SCAN perturbation theory, at 0 K", "program": "dft", "known_error": "In our tests against measurements, in r²SCAN, electronic permittivities of main-group and closed-shell compounds were typically 4% too high (65 crystals), and static ones under 20 were 4% off (85, mostly measured at room temperature)."}, "notes": ["The indices and the reflectance, at normal incidence, hold well below the gap and above the vibrations, and the polarisability is by Clausius and Mossotti's relation. A single permittivity is a mean over directions, and the single index and the reflectance follow from the mean electronic permittivity. The principal indices are listed lowest first, and the birefringence is their spread.", "Tensors have x along a and y in the plane of a and b, and a Born tensor is that of the atom at its site's listed position, with a row for each direction of the field. An element's sites are numbered in the structure's order.", "The listed frequencies are harmonic, at Γ and transverse, with each degenerate set given once. Stability away from Γ wasn't calculated.", "The static permittivity is for a cell that keeps its shape, so it leaves out any part from a piezoelectric strain.", "The remaining notes are on the crystal's structure and ground state.", "The gap in r²SCAN is typically 20 to 30% too narrow, by our tests."], "structure": {"cell": {"a": 4.015, "c": 39.012}, "sites": [["Mg", "3a", 0, 0, 0], ["Mg", "3a", 0, 0, 0.1662], ["Mg", "3a", 0, 0, 0.4164], ["Mg", "3a", 0, 0, 0.5831], ["S", "3a", 0, 0, 0.1033], ["S", "3a", 0, 0, 0.3536], ["S", "3a", 0, 0, 0.5201], ["S", "3a", 0, 0, 0.937]], "relaxed_in": "r²SCAN", "starting_structure": "a calculated one from the Alexandria database"}, "values": {"static_permittivity": 6.28, "electronic_permittivity": 3.76, "ionic_permittivity": 2.52, "refractive_index": 1.94, "principal_refractive_indices": [1.935, 1.935, 1.946], "birefringence": 0.011, "reflectance_below_the_gap": 0.102, "electronic_polarisability_Å3_per_formula_unit": 5.19, "static_permittivity_tensor": [[6.2, 0, 0], [0, 6.2, 0], [0, 0, 6.46]], "electronic_permittivity_tensor": [[3.75, 0, 0], [0, 3.75, 0], [0, 0, 3.79]], "born_charges_e": [{"site": "Mg1", "mean": 1.91, "tensor": [[1.88, 0, 0], [0, 1.88, 0], [0, 0, 1.97]]}, {"site": "Mg2", "mean": 1.89, "tensor": [[1.9, 0, 0], [0, 1.9, 0], [0, 0, 1.87]]}, {"site": "Mg3", "mean": 1.9, "tensor": [[1.88, 0, 0], [0, 1.88, 0], [0, 0, 1.93]]}, {"site": "Mg4", "mean": 1.9}, {"site": "S1", "mean": -1.9, "tensor": [[-1.88, 0, 0], [0, -1.88, 0], [0, 0, -1.94]]}, {"site": "S2", "mean": -1.89, "tensor": [[-1.89, 0, 0], [0, -1.89, 0], [0, 0, -1.9]]}, {"site": "S3", "mean": -1.9, "tensor": [[-1.88, 0, 0], [0, -1.88, 0], [0, 0, -1.93]]}, {"site": "S4", "mean": -1.9, "tensor": [[-1.89, 0, 0], [0, -1.89, 0], [0, 0, -1.9]]}], "infrared_active_frequencies_cm-1": [67, 67, 90, 170, 170, 280, 329, 333, 334, 335, 337, 338, 400, 400], "permittivity_that_each_adds": [0.0, 0.0, 0.0, 0.0, 0.0, 0.0, 0.88, 0.01, 0.3, 0.02, 0.0, 1.3, 0.0, 0.0], "other_optical_frequencies_cm-1": [], "highest_polar_longitudinal_frequency_cm-1": 434}, "measured": ["Measured on MgS (rock-salt, Fm-3m): electronic permittivity 5.11.", "Measured on MgS (rock salt, Fm-3m): electronic permittivity 5.1.", "Measured on MgS (Fm-3m): highest zone-centre phonon 240 cm⁻¹ (infrared spectroscopy).", "Measured on MgS (Fm-3m): refractive index 2.268 (at 589 nm, 298 K).", "Measured on MgS (rock salt, Fm-3m): static permittivity 11.", "Measured on MgS (NaCl type, Fm-3m): zone-centre LO phonon 430 cm⁻¹."], "ground_state": {"method": "r²SCAN", "program": "dft", "energy_above_hull_meV_per_atom": 27, "magnetic_order": "none"}, "notes_on_the_results": {"notes": ["Of the 2.52 that the ions add to the mean permittivity, 1.30 comes from the vibration at 338 cm⁻¹ (kinetic energy 57% Mg and 43% S), 0.88 from that at 329 cm⁻¹ (57% Mg and 43% S) and 0.30 from that at 334 cm⁻¹ (56% Mg and 44% S). The polar vibrations' mean frequency, weighted by what each adds and taken over inverse squares, is 335 cm⁻¹.", "The lowest optical vibration's kinetic energy is 56% S and 44% Mg, and the highest one's 59% Mg and 41% S.", "The remaining notes are on the crystal's structure and ground state.", "The crystal lies 27 meV per atom above another structure of this formula, a measured one (COD 9008672) in space group Fm-3m."]}, "run_times": {"this_property": ["r²SCAN DFPT Γ-point phonons, permittivity and Born charges with their ground state (8 atoms, 64 k-points, further k-points of its own for the field's response): 19 s on 16 vCPUs (AMD EPYC)."]}}